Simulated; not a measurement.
{"reaction": "ZnCl → Zn + Cl", "what": "Loss of Cl from zinc monochloride as a radical, in the gas", "about": "Each species is calculated as one uncharged molecule in vacuum, in its lowest form found, whatever its form in a real solid, liquid or vapour. Molecules are chosen to fill series, and some have never been made.", "series": ["Loss of Cl from MCl as a radical, in the gas", "Loss of X from ZnX as a radical, in the gas"], "method": {"program": "The DFT code, in Gaussian basis sets, with all electrons and scalar relativity (X2C).", "structures": "Shapes, conformers and spins were searched with the learned potential OrbMol-v2. The lowest few of each spin were then relaxed in PBE0-D3(BJ), which also gave the harmonic vibrations. That used x2c-TZVPPall on C and H, and the energies' basis on other atoms.", "energies": "Single points on those structures, each with a search for lower electronic states, in x2c-TZVPPall (quadruple zeta from K on) with added diffuse functions, and with no counterpoise correction. Open shells are unrestricted, and so is a singlet where that lowers it. Each species has the spin that is lowest in ωB97M-V, which is the main method. ωB97M(2) is a double hybrid.", "CCSD(T)": "On restricted Hartree–Fock orbitals, in x2c-TZVPPall, plus MP2's change on going to x2c-QZVPPall with added diffuse functions. Hf to Hg instead have cc-pwCVTZ-PP and cc-pwCVQZ-PP, with core potentials. The valence is correlated, with any shells just under it, and the rest is frozen. It isn't extrapolated to a complete basis.", "thermal_terms": "An ideal gas at 1 bar, of rigid rotors with PBE0-D3(BJ)'s unscaled harmonic vibrations. The entropy of modes under about 100 cm⁻¹ is damped by Grimme's formula. Only one conformer counts, so entropies and free energies of floppy molecules are rough. All the methods share these terms, and the spin–orbit shift.", "charges_and_bond_orders": "Intrinsic charges and spin populations come from the DFT code's own form of intrinsic atomic orbitals, and bond orders are Wiberg–Mayer indices in similar orbitals.", "spin_orbit_coupling": "Only degenerate radicals' first-order lowering is counted, from their PBE0 orbitals, or for a free atom from the DFT code's built-in PBE atom."}, "check_against_measurements": "On 36 measured main-group bond enthalpies (nearly all to H, halogens or alkyls, and none of them to Ga or In), ωB97M-V is off by a mean of 10 kJ/mol (3.1%), and passes the marks that were set beforehand. Its changes between like molecules are 18% off, and 40 of the 40 clear ones have the right sign. The other methods' mean errors are PBE0-D3(BJ) 4.7% on 39, r²SCAN-D4 5.4% on 39, ωB97M(2) 3.3%, CCSD(T) 3.3% on 38. Cases that the two ωB97M functionals were probably fitted to don't count for those.", "check_of_the_search": "Of 139 random reactions that were searched again, with 2.5 times the effort and other random starts, 0 of 263 species and 2 of 32 saddles came out over 4 kJ/mol lower. The largest fall in a barrier was 41 kJ/mol (13%). The reaction enthalpies moved by a mean of 0.1 kJ/mol (0.04%). That leaves out 1 whose repeat hadn't ended.", "products_less_reactants": {"enthalpy_at_298_K_kJ_per_mol": {"ωB97M-V": 210.5, "PBE0-D3(BJ)": 220.7, "r²SCAN-D4": 233.6, "ωB97M(2)": 210.1, "CCSD(T)": 201.5}, "agreement": "The 5 values agree on its sign. They span 32 kJ/mol, or 15% of ωB97M-V's.", "its_parts_kJ_per_mol": {"ωB97M-V electronic energy": 213.5, "spin–orbit shift": -3.7, "PBE0-D3(BJ) zero-point energy": -2.2, "heating to 298 K": 2.9}, "PBE0-D3(BJ)_entropy_at_298_K_J_per_mol_K": 82, "ωB97M-V_Gibbs_energy_at_1_bar_kJ_per_mol": {"298 K": 186, "500 K": 169, "700 K": 152}, "D3(BJ)_dispersion's_part_of_PBE0's_value_kJ_per_mol": 2.8}, "the_broken_bond_in_PBE0-D3(BJ)": {"ligand": "Cl", "distances_Å": {"Zn–Cl": 2.141}, "bond_order": 0.5, "relaxed_force_constant_N_per_m": 191, "ligand's_intrinsic_charge_e": -0.76, "ligand's_Bader_charge_e": -0.58, "electronic_energy_to_part_the_unrelaxed_fragments_kJ_per_mol": 223, "their_relaxation_afterwards_kJ_per_mol": {"the rest": 0, "the ligand": 0}}, "ceilings_on_the_rate": {"method": "A rough ceiling, as no path was searched: the equilibrium constant, times the rate at which the two products would rejoin if every collision of hard spheres 5 Å across did so, and at most kT/h. A barrier to rejoining, a change of spin or the need to line up makes the real rate lower, perhaps by powers of ten. It's the forward rate alone, in the high-pressure limit, so a small molecule at a reactor's pressure can be far slower, and a surface far faster. The rates aren't checked against measurements, and an error of 10 kJ/mol changes one 8-fold at 300 °C. The methods share their entropies, whose error can be tenfold too, and isn't in the spread.", "200 °C": {"log10_of_the_rate_per_s": {"ωB97M-V": -9.0, "PBE0-D3(BJ)": -10.2, "r²SCAN-D4": -11.6, "ωB97M(2)": -9.0, "CCSD(T)": -8.0}, "spread_across_methods_in_powers_of_ten": 3.6, "in_ωB97M-V": {"set_by": "the products' parting", "ΔH_kJ_per_mol": 212, "log10_of_the_prefactor_of_exp(−ΔH/RT)_per_s": 14.3}}, "300 °C": {"log10_of_the_rate_per_s": {"ωB97M-V": -5.0, "PBE0-D3(BJ)": -5.9, "r²SCAN-D4": -7.1, "ωB97M(2)": -5.0, "CCSD(T)": -4.2}, "spread_across_methods_in_powers_of_ten": 2.9, "in_ωB97M-V": {"set_by": "the products' parting", "ΔH_kJ_per_mol": 212, "log10_of_the_prefactor_of_exp(−ΔH/RT)_per_s": 14.4}}, "400 °C": {"log10_of_the_rate_per_s": {"ωB97M-V": -2.2, "PBE0-D3(BJ)": -2.9, "r²SCAN-D4": -3.9, "ωB97M(2)": -2.1, "CCSD(T)": -1.5}, "spread_across_methods_in_powers_of_ten": 2.5, "in_ωB97M-V": {"set_by": "the products' parting", "ΔH_kJ_per_mol": 213, "log10_of_the_prefactor_of_exp(−ΔH/RT)_per_s": 14.4}}}, "species": [{"species": "ZnCl", "name": "zinc monochloride", "formula": "ClZn", "spin": "doublet", "⟨S²⟩_in_ωB97M-V": 0.753, "starts_relaxed": {"by the learned potential": 8, "by DFT, until clearly higher": 1}, "in_PBE0-D3(BJ)": {"bonds_to_the_centre": [{"ligand": "Cl", "count": 1, "distances_Å": {"Zn–Cl": 2.141}, "bond_order": 0.5, "relaxed_force_constant_N_per_m": 191, "ligand's_intrinsic_charge_e": -0.76}], "centre's_charge_e": {"intrinsic": 0.76, "Bader": 0.58}, "centre's_intrinsic_spin_population": 0.76, "dipole_moment_D": 2.68, "highest_filled_level_eV": -6.67, "orbital_gap_eV": 3.07, "zero_point_energy_kJ_per_mol": 2.2, "entropy_at_298_K_J_per_mol_K": 244, "strongest_harmonic_infrared_bands_[cm⁻¹,km/mol]": [[376, 42]], "atoms_Å": "Zn 0.000 0.000 0.000; Cl 0.016 0.738 2.009"}}, {"species": "Zn", "name": "zinc atom", "formula": "Zn", "spin": "singlet", "spins_tried": ["singlet", "triplet"], "in_PBE0-D3(BJ)": {"dipole_moment_D": 0.0, "highest_filled_level_eV": -6.69, "orbital_gap_eV": 6.14, "zero_point_energy_kJ_per_mol": 0.0, "entropy_at_298_K_J_per_mol_K": 161, "atoms_Å": "Zn 0.000 0.000 0.000"}}, {"species": "Cl", "name": "chlorine atom", "formula": "Cl", "smiles": "[Cl]", "spin": "doublet", "⟨S²⟩_in_ωB97M-V": 0.752}], "run_times": ["search over shapes, conformers and spins, with the learned potential OrbMol-v2 (2 atoms): 15 s on 4 vCPUs (AMD EPYC).", "PBE0-D3(BJ) relaxations and vibrations, in the DFT code, 3 runs (1 to 2 atoms): 5 to 14 s each on 4 vCPUs (AMD EPYC, Intel Xeon).", "single points in four functionals, with PBE0's charges and bond orders, in the DFT code, 3 runs (1 to 2 atoms): 7 to 11 s each on 4 vCPUs (AMD EPYC, Intel Xeon).", "CCSD(T) in a triple-zeta basis, and MP2 in a quadruple-zeta one, in the DFT code, 3 runs (1 to 2 atoms): 3 to 9 s each on 4 vCPUs (AMD EPYC).", "PBE0-D3(BJ) single points of the two unrelaxed fragments, in the DFT code (1 atoms): 7 s on 4 vCPUs (AMD EPYC)."]}